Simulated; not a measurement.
{"formula": "CsVH2Cl8", "space_group": "C2/m", "property": "Bader charges", "method": {"name": "r²SCAN+rVV10, with Bader's analysis of the density", "program": "our DFT code", "known_error": "In our tests on over 100 crystals, our DFT code's and VASP's mean charges of an element differed by 0.01 e in the median, and by about 0.3 e at most, in perchlorates, where our DFT code's match a calculation with all the electrons."}, "notes": ["Sites are numbered by element in the order of the structure's list, and are given only where an element's atoms differ by 0.05 e or more.", "A Bader charge is not an oxidation state: in a salt it's usually smaller, and in an alloy it also counts how the atoms share the space.", "Our own script averages the atoms' charges, and gives any maximum of the density on a bond between two like atoms of a non-metal or metalloid to those atoms."], "caution": "The crystal's structure or ground state is in some doubt; see the notes after the results.", "values": {"mean_charges_e": {"Cs": 0.89, "V": 2.01, "H": 0.38, "Cl": -0.46}, "charges_of_unlike_sites_e": {"Cl1": -0.45, "Cl2": -0.41, "Cl3": -0.48}, "mean_basin_volumes_Å3": {"Cs": 37.1, "V": 7.7, "H": 3.4, "Cl": 30.1}}, "structure": {"cell": {"a": 10.418, "b": 6.648, "c": 9.083, "beta": 105.57}, "sites": [["Cs", "2a", 0, 0, 0], ["V", "2c", 0, 0, 0.5], ["H", "4i", 0.2884, 0, 0.7642], ["Cl", "4i", 0.2224, 0, 0.521], ["Cl", "4i", 0.3266, 0, 0.9147], ["Cl", "8j", 0.0304, 0.2423, 0.6803]], "relaxed_in": "r²SCAN+rVV10", "starting_structure": "a calculated one from the Alexandria database"}, "ground_state": {"method": "r²SCAN+rVV10", "program": "our DFT code", "energy_above_hull_meV_per_atom": 33, "magnetic_order": "none"}, "notes_on_the_results": {"notes": ["The basins leave out 3% of the cell, where the density is under 0.001 electrons per bohr³.", "The remaining notes are on the crystal's structure and ground state.", "The crystal's relaxation began in space group P-1 with 12 atoms in the primitive cell, and ended within 0.03 Å of the higher symmetry of space group C2/m.", "At its size, the gap in r²SCAN+rVV10 is typically 20 to 40% too narrow, by our tests, and can be under half the real one."]}, "run_times": {"this_property": ["Our DFT code, r²SCAN+rVV10 single point with Bader charges (12 atoms, 140 k-points): 17 s on 16 vCPUs (Intel Xeon)."]}}